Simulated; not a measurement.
{"material": "amorphous Hf₄₄Al₂₉Si₁₇Zr₁₀ oxynitride with 19% N", "nominal_atomic_percent": {"Al": 10.76, "Hf": 16.33, "N": 11.95, "O": 50.93, "Si": 6.31, "Zr": 3.71}, "how_its_cells_were_made": "The learned potential PET-MAD-S 1.6 cooled 6 melts of about 99 atoms (starting temperature 4000 to 4500 K) at 89 to 99 K/ps, with its pressure corrected to DFT's, to 45% of their starting temperature, and then to 300 K in a few ps. VASP, in r²SCAN+rVV10 without spin, then relaxed each glass's atoms and volume at 0 K. Springs kept the hot anions from pairing. So fast a quench leaves more disorder than a real glass has, and the composition may really crystallise or unmix.", "cells": 6, "density": {"method": "The volume that VASP's r²SCAN+rVV10 gave after the learned potential's quench.", "known_error": "It was 4% from the measured density (root mean square) in 45 oxide glasses and dense films.", "g_per_cm3": 6.28}, "thermal_conductivity": {"method": "Calculated by the harmonic theory of Allen and Feldman, in r²SCAN+rVV10 without spin, by our plane-wave PAW DFT code. That relaxed each cell's atoms again at its volume, to 0.003 eV/Å, and found its force constants by perturbation theory, at 500 eV and Γ. They were interpolated to 4×4×4 wavevectors, with the long-ranged forces of the Born charges. A mode's diffusivity sums its couplings to the others by the heat flux, and we gave that sum's delta function a Gaussian's standard deviation of 1.3 to 1.4 meV, which is four spacings of the lower half of the modes. The modes have Bose–Einstein statistics, and the structure is frozen at every temperature. Anharmonicity, the long free paths of sound waves, any electrons' heat and a film's interfaces are left out.", "known_error": "It usually reads low, and it failed its check on films. For about 55 bulk oxide glasses at room temperature, it gave a median 0.8 of the measured value, and 0.65 to 1.1 for eight in ten. About a quarter of those were measured as diffusivities, which we multiplied by our own heat capacities. For 19 oxide and nitride films the median was 0.8 too, but that range was 0.5 to 1.6, and it predicted the changes between one laboratory's films no better than assuming none. In–Zn and In–Ga–Zn oxides read 0.45 to 0.75, and no oxide of Hf or Zr could be checked. Other temperatures are nearly unchecked, and the cold values can be much lower still, as Si₃N₄'s was at 100 K.", "numerical_tests": "In tests on three to fourteen oxide cells each, other k-points, a higher cutoff or HSE06 moved the value at 300 K by under 2%. Twice the atoms moved Al₂O₃'s by 2%, and SiO₂'s by −1 ± 8%. VASP's force constants, with our own sum, agreed within 3% in two cells.", "at_300_k_w_per_m_k": 0.77, "its_standard_error_over_the_cells": 0.02, "by_cell_at_300_k_w_per_m_k": {"1": 0.832, "2": 0.73, "3": 0.698, "4": 0.782, "5": 0.793, "6": 0.784}, "thermal_diffusivity_at_300_k_mm2_per_s": 0.333, "by_temperature_w_per_m_k": {"100 K": 0.349, "150 K": 0.498, "200 K": 0.616, "250 K": 0.704, "300 K": 0.77, "400 K": 0.856, "500 K": 0.906, "600 K": 0.937}}, "minimum_thermal_conductivity": {"method": "Cahill and Pohl's formula, for comparison, with the speeds of sound from Voigt's averages of VASP's r²SCAN+rVV10 elastic constants. For those a learned potential proposed how the ions follow a strain.", "known_error": "For about 75 oxides and nitrides, the value at 300 K was a median 1.0 times the measured one, and 0.7 to 1.6 for eight in ten. Such cells' Young's moduli average about a fifth under the measured ones, so the speeds are probably a tenth low.", "longitudinal_and_transverse_speeds_km_per_s": [5.39, 2.88], "at_300_k_w_per_m_k": 1.0, "at_high_temperature_w_per_m_k": 1.2}, "thermodynamics": {"method": "Our harmonic sums over the same r²SCAN+rVV10 modes of our DFT code, at constant volume.", "known_error": "They weren't checked against measurements. They leave out anharmonicity, expansion, the glass transition and the configurational entropy.", "heat_capacity_j_per_g_k": {"100 K": 0.138, "150 K": 0.215, "200 K": 0.279, "250 K": 0.329, "300 K": 0.368, "400 K": 0.421, "500 K": 0.453, "600 K": 0.474}, "vibrational_entropy_at_300_k_j_per_k_and_mole_of_atoms": 17.1, "zero_point_energy_mev_per_atom": 80.6}, "vibrations": {"method": "Our sums over the same harmonic r²SCAN+rVV10 modes and Allen–Feldman diffusivities of our DFT code, with the cells pooled. A participation ratio is 1 where all atoms share a mode's energy equally.", "known_error": "They weren't checked against measurements. In four cells of various glasses, VASP's wavenumbers agreed within about 5 cm⁻¹ (root mean square). So small a cell describes the lowest band poorly, and overstates a localised mode's participation ratio.", "columns": ["per cent of the modes", "their mean diffusivity in mm²/s", "per cent of the conductivity at 300 K", "their mean participation ratio at Γ", "per cent of the infrared intensity at Γ, by the Born charges of every cell"], "by_wavenumber_per_cm": {"0 to 100": [7.3, 0.582, 18.3, 0.18, 0.7], "100 to 200": [15.2, 0.355, 22.4, 0.28, 3.3], "200 to 300": [14.3, 0.319, 17.5, 0.39, 7.5], "300 to 400": [13.4, 0.301, 13.9, 0.39, 14.5], "400 to 500": [12.8, 0.289, 11.1, 0.35, 16.8], "500 to 600": [11.0, 0.279, 7.7, 0.32, 17.4], "600 to 700": [8.3, 0.279, 4.7, 0.26, 12.5], "700 to 800": [6.8, 0.238, 2.6, 0.22, 9.3], "800 to 900": [4.9, 0.189, 1.2, 0.13, 7.0], "900 to 1000": [3.7, 0.136, 0.5, 0.08, 5.6], "1000 to 1100": [2.0, 0.099, 0.1, 0.04, 4.5], "1100 to 1200": [0.4, 0.063, 0.0, 0.02, 0.9]}}, "dielectric_response": {"method": "Perturbation theory in r²SCAN+rVV10 by our DFT code, on a shifted 2×2×2 mesh, with the ions' part from the harmonic modes at Γ. One soft mode can dominate that part in a cell, so these are medians over every cell.", "known_error": "These weren't themselves checked against measurements. In 356 oxide cells both constants were a median 2% above those of a method in VASP, whose static constant erred by about 25% against measured oxides. That one was 1.6 to 1.8 times too high for five of nine films with much La or Zr, and only 0.4 to 0.6 of the four highest measured constants, those of Nb₂O₅, SrTa₂O₆, LaLuO₃ and a bismuth borate.", "electronic_dielectric_constant": 3.95, "static_dielectric_constant": 13.7, "mean_born_charges_e": {"Al": 2.93, "Hf": 4.62, "N": -2.66, "O": -2.24, "Si": 3.41, "Zr": 4.84}}, "run_times": ["r²SCAN+rVV10 relaxation, perturbation theory with a field and Allen–Feldman sums in our DFT code, 6 runs (97 to 102 atoms): 585 to 758 s each on 16 vCPUs (AMD EPYC)."]}